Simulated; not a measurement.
{"formula": "NiTa2O6", "space_group": "P4_2/mnm", "property": "the electronic and static permittivities, Born charges and optical vibrations at Γ", "method": {"name": "the dielectric response, starting from the crystal as relaxed in r²SCANh", "program": "our DFT code", "run_in": "r²SCAN, with HSE06's ε∞", "as_run": ["A magnet's response isn't set up here in r²SCANh, so the crystal was relaxed again in r²SCAN. Its cell is then 0.4% larger, and its gap on the k-mesh is 2.80 eV."], "in_general": "Perturbation theory gives the electronic permittivity and, except in most magnets, the Born charges. Where it can't take the ground state's functional, another stands in. Harmonic vibrations give the ions' part. Against measurements, r²SCAN's electronic permittivity was typically 5% off (HSE06's 2%), at worst 31% high or 66% low, and the top frequency 3%. Across 120 crystals, r²SCAN's static permittivity was typically 4% off below 20, and 21% above. Our DFT code gives the electrons' response and force constants. A repeat uses VASP. Our own scripts take slopes where runs give only forces or Berry phases, impose symmetry and sum rules, find the modes, and apply Gonze and Lee's formulas."}, "notes": ["A magnet's response isn't set up here in r²SCANh, so the crystal was relaxed again in r²SCAN. Its cell is then 0.4% larger, and its gap on the k-mesh is 2.80 eV."], "caution": "Some of these results are doubtful; see the notes after them.", "structure": {"cell": {"a": 4.716, "c": 9.086}, "sites": [["Ni", "2a", 0, 0, 0], ["Ta", "4e", 0, 0, 0.3314], ["O", "4f", 0.3098, 0.3098, 0], ["O", "8j", 0.2973, 0.2973, 0.3259]], "relaxed_in": "r²SCANh", "starting_structure": "a measured one from the Crystallography Open Database"}, "values": {"electronic_permittivity": "4.83 (in HSE06, on the structure from r²SCAN)", "static_permittivity": 29.5, "refractive_index": "2.197 (in HSE06, on the structure from r²SCAN)", "birefringence": "0.101 (in HSE06, on the structure from r²SCAN)", "lowest_optical_vibration_at_Γ_in_cm⁻¹": "29 (in r²SCAN)", "highest_vibration_at_Γ_without_the_longitudinal_shift_in_cm⁻¹": "882 (in r²SCAN)", "highest_vibration_at_Γ_with_the_longitudinal_shift_in_cm⁻¹": 882}, "notes_on_the_results": {"notes": ["Our DFT code calculated the vibrations at Γ and the Born charges in r²SCAN, from the forces and the Berry phases with atoms moved, for the relaxed crystal, in its magnetic order and averaged over that order's domains. Perturbation theory here doesn't take that functional with spin, so the electronic permittivity is HSE06's, on the same structure. The field's k-mesh was a little too coarse. So the response is corrected by half of the change that PBEsol+U shows from that mesh to a converged one, since HSE06's electronic permittivity changed by about that share in our tests. Uncorrected, its mean is 4.78. In our tests HSE06's electronic permittivity was 5% below the measured one in MnO, and 7 to 25% below PBEsol+U's in four oxides.", "Electronic permittivity ε∞, with the ions held: 4.68 in the plane of a and b and 5.12 along c, with a mean of 4.83. Well below the gap and above the vibrations, the mean gives a refractive index of 2.197, and the birefringence is 0.101, with the higher index for a field along c.", "Born charges in e, as means over directions: Ni +2.18 (principal values +1.77, +2.31 and +2.45), Ta +7.37 (principal values +6.14, +7.91 and +8.07), O1 −2.68 (principal values −3.98, −2.85 and −1.20), O2 −2.89 (principal values −5.19, −2.23 and −1.25).", "Static permittivity, with the ions free and the cell held: 27.2 in the plane of a and b and 34.1 along c, with a mean of 29.5. Of the 24.6 that the ions add to the mean, 7.88 comes from the vibration at 279 cm⁻¹ (kinetic energy 71% O and 23% Ni), 4.46 from that at 249 cm⁻¹ (56% O, 32% Ni and 12% Ta) and 4.26 from that at 239 cm⁻¹ (44% Ni, 36% Ta and 20% O). The lowest vibration that adds 0.1 or more is at 194 cm⁻¹ (59% Ni, 25% Ta and 15% O), and adds 3.24. The polar vibrations' mean frequency, weighted by what each adds and taken over inverse squares, is 256 cm⁻¹.", "Optical vibrations at Γ, without the longitudinal shift, run from 29 to 882 cm⁻¹, and number 51. The lowest one's kinetic energy is 99% Ta, and the highest one's 99% O. With the field that a long polar wave brings, the polar vibrations reach 871 cm⁻¹ at most, so the highest frequency is still the 882 of one that isn't polar.", "For comparison, the crystal was relaxed again and calculated wholly in PBEsol, with a U of 6.2 eV on Ni. Its volume there is 0.3% larger. That gives a mean electronic permittivity of 5.66 and a static one of 30.6, with the lowest vibration at 32 cm⁻¹."], "on_the_method": {"caveats": ["Our DFT code calculated the vibrations at Γ and the Born charges in r²SCAN, from the forces and the Berry phases with atoms moved, for the relaxed crystal, in its magnetic order and averaged over that order's domains. Perturbation theory here doesn't take that functional with spin, so the electronic permittivity is HSE06's, on the same structure. The field's k-mesh was a little too coarse. So the response is corrected by half of the change that PBEsol+U shows from that mesh to a converged one, since HSE06's electronic permittivity changed by about that share in our tests. Uncorrected, its mean is 4.78. In our tests HSE06's electronic permittivity was 5% below the measured one in MnO, and 7 to 25% below PBEsol+U's in four oxides."]}}, "run_times": {"this_calculation": ["Our DFT code, r²SCAN single point (36 atoms, 24 k-points, spin-polarised): 47 s on 4 vCPUs (AMD EPYC).", "Our DFT code, r²SCAN single point (36 atoms, 90 k-points, spin-polarised): 94 s on 16 vCPUs (Intel Xeon).", "Our DFT code, r²SCAN relaxation (36 atoms, 24 k-points, spin-polarised, 6 steps): 2.4 min on 16 vCPUs (Intel Xeon).", "Our DFT code, r²SCAN single point with band energies, 3 runs (36 atoms, 90 k-points, spin-polarised): from 61 s (bands at 16 k-points) to 4.4 min (bands at 56 k-points) on 16 vCPUs (Intel Xeon), summing to 7.1 min.", "Our DFT code, r²SCAN finite-difference Γ-point phonons with their ground state (36 atoms, 32 k-points, spin-polarised): 42 min on 16 vCPUs (AMD EPYC).", "Our DFT code, r²SCAN single point with Berry-phase polarisation, 31 runs (36 atoms, 72 k-points, spin-polarised): 1.7 to 12 min each on 16 vCPUs, summing to 2.7 h.", "Our DFT code, HSE06 single point (36 atoms, 12 k-points, spin-polarised): 4.0 min on 16 vCPUs (AMD EPYC).", "Our DFT code, HSE06 DFPT permittivity and Born charges with their ground state (36 atoms, 12 k-points, spin-polarised): 32 min on 32 vCPUs (AMD EPYC).", "Our DFT code, PBEsol+U single point (36 atoms, 24 k-points, spin-polarised): 56 s on 4 vCPUs (Intel Xeon).", "Our DFT code, PBEsol+U single point, 2 runs (36 atoms, 90 k-points, spin-polarised): 74 to 95 s each on 16 vCPUs (Intel Xeon).", "Our DFT code, PBEsol+U single point with band energies, 4 runs (36 atoms, 90 k-points, spin-polarised): from 39 s (bands at 15 k-points) to 2.5 min (bands at 55 k-points) on 16 vCPUs, summing to 5.5 min.", "Our DFT code, PBEsol+U DFPT permittivity and Born charges with their ground state, 2 runs (36 atoms, spin-polarised): 2.5 min (12 k-points) and 5.5 min (24 k-points, 96-point k-mesh for the field's response in a reduced basis) on 16 vCPUs (AMD EPYC).", "Our DFT code, PBEsol+U relaxation (36 atoms, 24 k-points, spin-polarised, 6 steps): 61 s on 16 vCPUs (AMD EPYC).", "Our DFT code, PBEsol+U DFPT Γ-point phonons, permittivity and Born charges with their ground state (36 atoms, 24 k-points, 96-point k-mesh for the field's response in a reduced basis, spin-polarised): 47 min on 16 vCPUs (AMD EPYC).", "Together these used 93 vCPU-hours."]}}